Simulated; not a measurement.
{"formula": "In5Bi2Te", "space_group": "Cm", "property": "electric field gradients and quadrupole couplings", "method": {"name": "r²SCAN+rVV10", "program": "dft", "known_error": "In our tests on 74 crystals, 83 quadrupole couplings of various elements lay typically 10% from the measured ones, and within 25% four times in five, though small ones can be far off."}, "notes": ["The gradients are for atoms at rest. Vzz is the tensor's principal value of largest size. A coupling is the size of eQVzz/h, for the isotope's tabulated quadrupole moment Q (Stone, IAEA, INDC(NDS)-0833, 2021, and for Bi arXiv:2503.19488). A site's number counts its element's sites in the structure's order. The gradients are calculated with harder PAW data than usual, which can change the gradients at elements other than Bi by about a tenth.", "Spin–orbit coupling is left out, which can move the gradients at and beside In, Bi and Te. In our tests it moved some heavy elements' by next to nothing, and Bi's in Bi₂Se₃ by over half."], "caution": "Some of these results are doubtful; see the notes after them.", "structure": {"cell": {"a": 6.726, "b": 12.148, "c": 6.58, "beta": 120.36}, "sites": [["In", "2a", 0, 0, 0], ["In", "2a", 0.0185, 0, 0.503], ["In", "2a", 0.5094, 0, 0.9249], ["In", "4b", 0.0085, 0.2434, 0.3708], ["Bi", "4b", 0.0087, 0.2471, 0.8775], ["Te", "2a", 0.5139, 0, 0.3897]], "relaxed_in": "r²SCAN+rVV10", "starting_structure": "a calculated one from the Alexandria database"}, "values": {"sites": {"In1": {"Vzz_1e21_V_per_m2": 8.09, "asymmetry": 0.1, "isotope": "115In", "quadrupole_coupling_size_MHz": 151, "highest_NQR_line_MHz": 25.1}, "In2": {"Vzz_1e21_V_per_m2": 6.89, "asymmetry": 0.44, "isotope": "115In", "quadrupole_coupling_size_MHz": 129, "highest_NQR_line_MHz": 21.1}, "In3": {"Vzz_1e21_V_per_m2": 8.03, "asymmetry": 0.8, "isotope": "115In", "quadrupole_coupling_size_MHz": 150, "highest_NQR_line_MHz": 23.6}, "In4": {"Vzz_1e21_V_per_m2": -4.23, "asymmetry": 0.28, "isotope": "115In", "quadrupole_coupling_size_MHz": 78.9, "highest_NQR_line_MHz": 13.1}, "Bi": {"Vzz_1e21_V_per_m2": 23.2, "asymmetry": 0.64, "Vzz_axis": "along a (towards a neighbouring Bi)", "isotope": "209Bi", "quadrupole_coupling_size_MHz": 236, "highest_NQR_line_MHz": 38.0}, "Te": {"Vzz_1e21_V_per_m2": -5.74, "asymmetry": 0.18}}}, "ground_state": {"method": "r²SCAN+rVV10", "program": "dft", "energy_above_hull_meV_per_atom": 45, "magnetic_order": "none"}, "notes_on_the_results": {"notes": ["By Löwdin's projections, Bi's p orbital along the axis of Vzz holds 0.98 electrons, and the two across it 1.06 each on average. These counts move charge from anions to cations, so they compare only between sites with like neighbours, and to about 0.03 electron. In our tests an imbalance of under 0.2 electron followed the gradient poorly.", "At In1, In2, In3, In4 and Te, a coarser mesh of k-points may change the gradient by up to a quarter, or by 0.04 × 10²¹ V/m² where it is small.", "Where the asymmetry is near 1, Vzz's sign and axis say little.", "The remaining notes are on the crystal's structure and ground state.", "The crystal's relaxation moved far from the starting structure."]}, "run_times": {"this_property": ["r²SCAN+rVV10 single point with electric field gradients, 2 runs (8 atoms, 800 eV cutoff): 1.8 min (864 k-points) and 2.8 min (1,872 k-points) on 16 vCPUs (AMD EPYC).", "r²SCAN+rVV10 single point (8 atoms, 480 k-points): 23 s on 16 vCPUs (AMD EPYC).", "Together these used 79 vCPU-minutes."]}}